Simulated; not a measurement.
{"formula": "Pt5Ag3", "space_group": "C2/m", "property": "Bader charges", "method": {"name": "r²SCAN, with Bader's analysis of the density", "program": "our DFT code", "known_error": "In our tests on over 100 crystals, our DFT code's and VASP's mean charges of an element differed by 0.01 e in the median, and by about 0.3 e at most, in perchlorates, where our DFT code's match a calculation with all the electrons."}, "notes": ["Sites are numbered by element in the order of the structure's list, and are given only where an element's atoms differ by 0.05 e or more.", "A Bader charge is not an oxidation state: in a salt it's usually smaller, and in an alloy it also counts how the atoms share the space.", "Our own script averages the atoms' charges, and gives any maximum of the density on a bond between two like atoms of a non-metal or metalloid to those atoms.", "Electrons between the atoms, as in an electride, count as an atom's unless the density has a maximum there.", "The values leave out spin–orbit coupling."], "values": {"mean_charges_e": {"Pt": -0.12, "Ag": 0.2}, "charges_of_unlike_sites_e": {"Pt1": -0.05, "Pt2": -0.18, "Pt3": -0.1}, "mean_basin_volumes_Å3": {"Pt": 16.5, "Ag": 14.8}}, "structure": {"cell": {"a": 12.23, "b": 2.779, "c": 9.41, "beta": 127.3}, "sites": [["Pt", "2a", 0, 0, 0], ["Pt", "4i", 0.2497, 0, 0.7614], ["Pt", "4i", 0.3787, 0, 0.1264], ["Ag", "2d", 0, 0.5, 0.5], ["Ag", "4i", 0.1287, 0, 0.3754]], "relaxed_in": "r²SCAN", "starting_structure": "a calculated one from the Alexandria database"}, "ground_state": {"method": "r²SCAN", "program": "our DFT code", "energy_above_hull_meV_per_atom": 54, "magnetic_order": "none"}, "notes_on_the_results": {"notes": ["The remaining notes are on the crystal's structure and ground state.", "Another structure of this formula, one from Alexandria in space group Amm2, lies 28 meV per atom below the crystal."]}, "run_times": {"this_property": ["Our DFT code, r²SCAN single point with Bader charges (8 atoms, 735 k-points): 22 s on 16 vCPUs (Intel Xeon)."]}}